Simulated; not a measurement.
{"formula": "SrLaCuGaO5", "space_group": "Cm", "property": "band gap and magnetic moments under pressure", "method": {"name": "r²SCAN, from cells of slightly less and more volume with the shape and atoms relaxed, at 0 K", "program": "dft", "known_error": "In our tests of r²SCAN on nine mostly stiff crystals without moments, the gap's dE/d ln V was on average 1.0 eV from the measured one and its dE/dP 7 meV per GPa, though a soft crystal's error per GPa can be many times that, and those tests say nothing of a magnet's slopes."}, "notes": ["The remaining notes are on the crystal's structure and ground state.", "r²SCAN can choose the wrong magnetic order, or give one to a crystal that really has none."], "caution": "Some of these results are doubtful; see the notes after them.", "structure": {"cell": {"a": 7.674, "b": 16.535, "c": 5.326, "beta": 133.81}, "sites": [["Sr", "4b", 0, 0.1399, 0], ["La", "4b", 0.0341, 0.3531, 0.036], ["Cu", "4b", 0.0179, 0.2499, 0.5172], ["Ga", "2a", 0.0746, 0, 0.6159], ["Ga", "2a", 0.4412, 0, 0.475], ["O", "2a", 0.1321, 0, 0.0212], ["O", "2a", 0.3887, 0, 0.7805], ["O", "4b", 0.0595, 0.3998, 0.5238], ["O", "4b", 0.2655, 0.2452, 0.016], ["O", "4b", 0.2694, 0.2438, 0.5201], ["O", "4b", 0.444, 0.4015, 0.4168]], "relaxed_in": "r²SCAN", "starting_structure": "a calculated one from the Alexandria database"}, "values": {"gap_slope_with_pressure_meV_per_GPa": 2.4, "gap_slope_with_log_volume_eV": -0.3, "least_direct_gap_slope_with_log_volume_eV": -0.93, "log_moment_slope_with_log_volume": 0.31, "hydrostatic_bulk_modulus_GPa": 123}, "ground_state": {"method": "r²SCAN", "program": "dft", "energy_above_hull_meV_per_atom": 10, "band_gap_eV": 0.7, "magnetic_order": "antiferromagnetic"}, "notes_on_the_results": {"notes": ["With 2% less and more volume (steps of 0.02 in ln V), and the shape and atoms relaxed, in the same magnetic order, the pressure changes by +2.58 and −2.33 GPa, which is a bulk modulus of 123 GPa. Each 1% of volume changes a by 0.37%, b by 0.25% and c by 0.36%, and the angles too.", "The r²SCAN gap changes by +4 meV when squeezed and by −8 meV when stretched, so dE/d ln V is −0.30 eV and dE/dP is 2.4 meV per GPa. The two sides differ, so that slope is rough.", "The least direct gap changes by +18 meV when squeezed and by −19 meV when stretched, so its dE/d ln V is −0.93 eV and its dE/dP is 7.5 meV per GPa.", "The integral of the spin density's size, which is 0.08 μB per atom, changes by −0.66% when squeezed and by +0.58% when stretched, so d ln m/d ln V is 0.31.", "A slope of under 1 eV in the volume is within the method's error, so even its sign is unsure.", "The remaining notes are on the crystal's structure and ground state.", "Without a U, the gap in r²SCAN of a compound with moments on an open d shell can be several times too narrow."]}, "run_times": {"this_property": ["r²SCAN relaxation in a fixed cell, 7 runs (18 atoms, 147 k-points, spin-polarised): from 1.7 min (4 steps) to 2.6 min (6 steps) on 16 vCPUs (AMD EPYC), summing to 15 min.", "r²SCAN single point with band energies, 3 runs (18 atoms, 147 k-points, bands at 44 k-points, spin-polarised): 48 to 50 s each on 16 vCPUs (AMD EPYC), summing to 2.4 min.", "Together these used 4.5 vCPU-hours."]}}